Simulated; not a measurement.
{"formula": "MgSn2O5", "space_group": "Cmcm", "property": "point defect", "of": {"defect": "F on O's site", "site": ["O", "8f", 0, 0.0516, 0.1151]}, "method": {"name": "HSE06 supercell at one k-point, with the atoms held where r²SCAN left them after a search in PBEsol, and corrected for its size", "program": "VASP 6.6.1, with our DFT code for the band gap and the permittivities, and pydefect 0.10.1 for the correction", "known_error": "Twenty donors' levels were 0.13 eV from measured ones on average, but the eight deeper than 0.1 eV were 0.3 off and the worst 1.2."}, "notes": ["Only the nearest neighbours are listed, so longer bonds may be left out.", "The remaining notes are on the crystal's structure and ground state.", "The gap in r²SCAN is typically 20 to 30% too narrow, by our tests."], "caution": "Some of these results are doubtful; see the notes after them.", "values": {"host_band_gap_eV": 3.6, "stable_charges": [1, 0], "transition_levels": [{"charges": "+1/0", "above_valence_band_eV": 3.55, "below_conduction_band_eV": 0.05, "kind": "shallow donor"}]}, "structure": {"cell": {"a": 3.941, "b": 10.319, "c": 10.214}, "sites": [["Mg", "4c", 0, 0.1877, 0.25], ["Sn", "8f", 0, 0.1356, 0.5666], ["O", "4c", 0, 0.7745, 0.25], ["O", "8f", 0, 0.0516, 0.1151], ["O", "8f", 0, 0.3059, 0.0642]], "relaxed_in": "r²SCAN", "starting_structure": "a calculated one from the Materials Project"}, "ground_state": {"method": "r²SCAN", "program": "our DFT code", "energy_above_hull_meV_per_atom": 57, "magnetic_order": "none"}, "notes_on_the_results": {"notes": ["Charges from +1 to −1 were calculated, in a supercell of 80 atoms whose images lie 10.2 Å apart. There, at one mean-value k-point, away from Γ, VASP relaxed 13 defect structures with PBEsol, and then, with r²SCAN, the best at each charge that the defect held. A relaxation stops, often at its first step in the second functional, once it is predicted to gain under 4 meV more in the first or 8 meV in the second, and that gain is counted. One that runs out of steps may have up to 50 meV left. The size correction (after Kumagai and Oba) uses a static permittivity of 8.1 to 10.8 by axis. Of three sites it is on the one that is lowest at a charge of +1, by 0.36 and 0.51 eV in PBEsol. Its other charges were started only there, and on another site its levels may differ.", "VASP then ran HSE06 on two of the defect's structures and on the perfect cell, with the atoms held. Those are the states that were stable in r²SCAN or might become so, and the hybrid hasn't tested any other charge. The valence-band top is the perfect cell's highest level, moved by r²SCAN's step from its k-point to the true top, and the gap of 3.6 eV is HSE06's by our DFT code. These values leave out spin–orbit coupling, which hardly changes the ground state's gap.", "As the Fermi level rises through the gap, the defect's charge goes from +1 to 0. (+1/0) is shallow: no deeper state of its electron was found, and a hydrogen-like model with a calculated band mass of 0.3 free-electron masses binds it by roughly 0.048 eV. No negative state was found to be stable in the gap.", "Counting from the valence-band top, the study from r²SCAN's energies, in the same gap, has (+1/0) shallow, about 0.048 eV from the conduction-band bottom by a hydrogen-like model.", "At a charge of +1, it has 1 Mg at 2.03 Å and 2 Sn at 2.13 to 2.25 Å, where O had 1 Mg at 1.97 Å and 2 Sn at 1.99 to 2.05 Å.", "In HSE06 some of the charge is in a band at a charge of 0, so that state is left out.", "At a charge of −1 the extra electrons spread widely from each of the search's usual starting structures that settled in PBEsol, whose conduction band lies too low. So four distorted starting structures were relaxed again at a k-point where that band lies 0.99 eV higher. The lowest structure that kept those electrons localised was relaxed in r²SCAN at the usual k-point, and kept them there too.", "These further numbers aren't settled. A state at a charge of 0 isn't counted, since some of the charge is in a band. If it is counted, then by HSE06's own states, at +1 and 0, (+1/0) lies 0.34 eV inside the conduction band. The energy of so spread an electron depends on the cell. At its one k-point, the perfect crystal's lowest empty level lies 0.72 eV above the conduction-band bottom, and the electron gains up to 0.13 eV by exchange with itself.", "A shallow level's depth isn't the hybrid's own, since the model takes its mass and permittivity from the study in r²SCAN. HSE06 often makes so wide a gap too narrow, by a few tenths of an eV or, in the widest, by over 2 eV, so levels may lie further from one edge or both than is given, and one just inside the true gap may be missed."]}, "run_times": {"this_property": ["Our DFT code, r²SCAN single point (16 atoms, 48 k-points): 13 s on 4 vCPUs (Intel Xeon Platinum 8488C).", "Our DFT code, HSE06 single point with band energies (16 atoms, 81 k-points, bands at 3 k-points): 86 s on 16 vCPUs (AMD EPYC).", "Our DFT code, r²SCAN single point with band energies (16 atoms, 96 k-points, bands at 4 k-points): 8 s on 4 vCPUs (Intel Xeon 6975P-C).", "Our DFT code, r²SCAN DFPT Γ-point phonons, permittivity and Born charges with their ground state (16 atoms, 80 k-points, further k-points of its own for the field's response): 88 s on 4 vCPUs (Intel Xeon 6975P-C).", "pydefect, finite-size charge corrections, 20 runs: 2 to 4 s each on 4 vCPUs (AMD EPYC), summing to 47 s.", "Its runs, timed or not, include those on the perfect crystal, and the semilocal search for the defect's structures."]}}